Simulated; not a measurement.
{"formula": "Y2NiCoO6", "space_group": "P2_1/c", "property": "refractive index and optical absorption", "method": {"name": "r²SCAN+U by independent particles, moved to HSE06's gap, without excitons, local fields, phonons or spin–orbit coupling", "program": "dft", "known_error": "We have no test on magnets, and in our tests on 54 other crystals with direct gaps over 1.2 eV, it missed the refractive index measured below the gap by 3% on average."}, "notes": ["In a magnet one shift for all transitions is crude, and those within an ion's own shell, which colour many such crystals, are missing.", "The onsets share the error of HSE06's gap. In our tests on 44 magnetic insulators of 3d metals, HSE06 missed the measured gap, mostly an edge of absorption, by 0.7 eV on average, and was usually too wide.", "Coordinates of k are in the reciprocal axes of the conventional cell.", "The remaining notes are on the crystal's structure and ground state.", "In our tests on oxides, the gap in r²SCAN with a U missed measured ones by 0.5 eV on average, and was about as often too wide as too narrow.", "r²SCAN+U can choose the wrong magnetic order, or give one to a crystal that really has none."], "caution": "The crystal's structure or ground state is in some doubt; see the notes after the results.", "structure": {"cell": {"a": 5.192, "b": 5.53, "c": 9.048, "beta": 124.8}, "sites": [["Y", "4e", 0.23, 0.0719, 0.7493], ["Ni", "2a", 0, 0, 0], ["Co", "2d", 0.5, 0, 0.5], ["O", "4e", 0.1529, 0.1886, 0.4501], ["O", "4e", 0.2617, 0.7064, 0.4465], ["O", "4e", 0.3597, 0.0315, 0.2582]], "relaxed_in": "r²SCAN+U (U = 2.4 eV on Ni and 2.3 eV on Co)", "starting_structure": "a calculated one from the Alexandria database"}, "values": {"refractive_index_at_long_wavelengths": 2.69, "electronic_permittivity": 7.21, "refractive_index_at_589_nm": 4.17, "refractive_index_at_589_nm_by_polarisation": {"perpendicular to the ab plane": 3.76, "along a": 4.09, "along b": 4.62}, "birefringence_at_long_wavelengths": 0.064, "birefringence_at_589_nm": 0.86, "abbe_number": null, "onset_of_direct_absorption_at_1_per_μm_eV": 2.07, "onset_above_band_gap_eV": 0.32, "onset_of_direct_absorption_at_10_per_μm_eV": 2.14, "direct_absorption_at_589_nm_per_μm": 2.9, "efficiency_of_an_ideal_solar_cell_0.5_μm_thick_by_direct_absorption_percent": 17.2}, "ground_state": {"method": "r²SCAN+U", "program": "dft", "energy_above_hull_meV_per_atom": 0, "magnetic_order": "ferromagnetic"}, "notes_on_the_results": {"notes": ["Every transition is moved up by 0.90 eV, which makes the least direct gap 2.07 eV, as in HSE06. The band gap in HSE06 is 1.76 eV, and without phonons nothing is absorbed between the two.", "The transition across r²SCAN+U's least direct gap, at the zone-boundary point k = (0, 0.5, 0.5), is weak: its Kane energy 2|p|²/m is 0.87 eV, as a mean over polarisations. Several states lie at each end, and the Kane energy is summed over those at one end. The first transition at that point whose mean Kane energy is 1 eV or more lies 0.24 eV higher. But absorption is strong just above that gap, so the transition across the least direct gap doesn't describe the edge.", "The polarisations' onsets lie close together: their spread, from where one reaches 1 per μm to where all do, is 0.06 eV.", "Up to 9 eV, the mean ε₂, smoothed, has peaks of 12 at 2.3 eV and 4.3 at 4.4 eV.", "Light of 589 nm lies above the direct gap, so the index there is the real part of a complex one, which we haven't tested and which can change fast with the wavelength. The mean index doesn't rise from 656 nm to 486, where it is 3.34 and 2.78, so it has no Abbe number.", "Sunlight (AM1.5G) offers 20.8 mA/cm² above the band gap of 1.76 eV, of which a film 500 nm thick on a mirror, with no reflection at its front, absorbs 13.0 by direct transitions. With only the radiative loss of a perfect absorber with that gap, a film's efficiency would be 17.2%. With so indirect a gap a real film also absorbs with a phonon's help, as silicon does, and could be far more efficient.", "The remaining notes are on the crystal's structure and ground state.", "Learned potentials relaxed some other structures of this formula and put them higher, and DFT didn't calculate them, so one may still be lower."]}, "run_times": {"this_property": ["HSE06 single point with band energies (20 atoms, 36 k-points, bands at 12 k-points, spin-polarised): 2.0 min on 16 vCPUs (AMD EPYC).", "r²SCAN+U single point with independent-particle optics, 2 runs (20 atoms, 192 k-points, spin-polarised): 98 s (1 k-point for the optics, 65 empty bands) and 23 min (91 empty bands) on 16 vCPUs (AMD EPYC).", "Together these used 7.2 vCPU-hours."]}}